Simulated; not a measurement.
{"material": "amorphous Ti₂₂Te₇₈ oxide", "nominal_atomic_percent": {"O": 66.67, "Te": 26.0, "Ti": 7.33}, "how_its_cells_were_made": "The learned potential PET-MAD-S 1.6 cooled 6 melts of about 100 atoms (starting temperature 2800 to 3200 K) at 62 to 70 K/ps, with its pressure corrected to DFT's, to 45% of their starting temperature, and then to 300 K in a few ps. VASP, in r²SCAN+rVV10 without spin, then relaxed each glass's atoms and volume at 0 K. Springs kept the hot anions from pairing. So fast a quench leaves more disorder than a real glass has, and the composition may really crystallise or unmix.", "cell": "Number 6 of 6. One cell's values scatter about the glass's.", "atoms_in_the_cell": {"O": 66, "Te": 26, "Ti": 7}, "structure": {"method": "A learned potential's quench, last relaxed in r²SCAN+rVV10 by our DFT code.", "cubic_cell_side_angstrom": 11.395, "positions_angstrom": {"O": [[3.71, 6.63, 6.64], [11.15, 10.73, 1.81], [0.56, 8.51, 2.91], [3.95, 11.24, 0.39], [3.44, 2.66, 9.05], [7.5, 3.5, 9.11], [3.78, 4.14, 6.39], [0.52, 2.96, 3.32], [7.16, 9.78, 8.08], [6.13, 5.86, 3.86], [7.31, 8.34, 3.22], [8.65, 4.91, 3.92], [1.55, 2.81, 5.8], [5.12, 4.73, 8.72], [10.5, 4.25, 1.6], [4.56, 8.99, 2.87], [0.71, 6.52, 1.03], [5.81, 2.56, 7.31], [5.48, 8.65, 5.86], [1.36, 9.24, 0.32], [11.39, 10.31, 9.54], [8.75, 0.17, 1.92], [11.34, 8.39, 7.52], [4.39, 3.92, 0.13], [8.49, 0.95, 5.4], [1.18, 11.21, 7.04], [8.87, 2.54, 3.34], [6.03, 7.0, 7.87], [0.55, 3.89, 10.52], [9.81, 8.56, 1.18], [2.69, 5.12, 10.34], [8.0, 9.53, 5.76], [9.65, 2.65, 7.47], [2.25, 1.33, 1.94], [3.69, 9.07, 8.1], [2.08, 4.24, 1.51], [8.71, 7.44, 7.91], [4.48, 0.35, 3.19], [9.87, 10.89, 7.16], [2.39, 0.17, 9.5], [1.37, 7.34, 5.4], [9.85, 7.56, 4.15], [6.47, 2.75, 4.73], [8.68, 2.47, 0.88], [3.6, 0.82, 7.02], [8.1, 9.95, 10.84], [1.25, 4.35, 8.0], [8.6, 6.18, 1.83], [10.43, 0.43, 11.11], [1.4, 0.47, 4.34], [4.74, 6.09, 1.59], [6.93, 0.91, 10.98], [5.07, 11.32, 9.3], [10.06, 5.23, 9.01], [11.15, 9.75, 5.07], [6.83, 4.07, 1.78], [7.93, 7.26, 10.8], [3.2, 7.44, 11.34], [6.52, 10.51, 1.68], [10.51, 8.21, 10.34], [10.54, 5.99, 6.33], [6.05, 0.14, 6.14], [2.47, 4.67, 4.01], [7.69, 6.83, 5.7], [7.84, 0.73, 8.52], [5.76, 9.23, 10.44]], "Te": [[3.14, 11.02, 2.12], [2.01, 4.71, 5.92], [2.16, 2.14, 3.89], [11.22, 0.14, 5.79], [8.35, 2.84, 5.12], [6.06, 9.82, 3.5], [3.69, 10.22, 10.03], [10.35, 1.17, 1.43], [10.24, 9.25, 3.13], [5.3, 5.49, 6.92], [5.31, 4.65, 2.74], [0.63, 5.41, 9.36], [10.1, 9.29, 8.59], [2.12, 1.38, 8.04], [0.64, 4.82, 2.64], [3.64, 8.58, 6.34], [9.6, 6.81, 0.23], [1.93, 7.86, 1.54], [5.01, 1.63, 5.81], [7.19, 1.2, 1.41], [4.38, 5.95, 11.06], [8.95, 2.27, 9.11], [5.43, 2.87, 9.18], [9.05, 5.65, 7.4], [6.98, 8.74, 0.4], [2.44, 3.36, 11.19]], "Ti": [[7.09, 8.25, 6.95], [8.0, 6.73, 3.93], [8.72, 4.19, 2.21], [11.19, 7.74, 5.74], [6.86, 10.85, 9.66], [11.04, 9.87, 11.34], [7.9, 11.06, 6.63]]}}, "density": {"method": "The volume that VASP's r²SCAN+rVV10 gave after the learned potential's quench.", "known_error": "It was 4% from the measured density (root mean square) in 45 oxide glasses and dense films.", "g_per_cm3": 5.28}, "thermal_conductivity": {"method": "Calculated by the harmonic theory of Allen and Feldman, in r²SCAN+rVV10 without spin, by our plane-wave PAW DFT code. That relaxed the cell's atoms again at its volume, to 0.003 eV/Å, and found its force constants by perturbation theory, at 500 eV and Γ. They were interpolated to 4×4×4 wavevectors, with the long-ranged forces of the Born charges. A mode's diffusivity sums its couplings to the others by the heat flux, and we gave that sum's delta function a Gaussian's standard deviation of 1 meV, which is four spacings of the lower half of the modes. The modes have Bose–Einstein statistics, and the structure is frozen at every temperature. Anharmonicity, the long free paths of sound waves, any electrons' heat and a film's interfaces are left out.", "known_error": "It usually reads low, and it failed its check on films. For about 55 bulk oxide glasses at room temperature, it gave a median 0.8 of the measured value, and 0.65 to 1.1 for eight in ten. About a quarter of those were measured as diffusivities, which we multiplied by our own heat capacities. For 19 oxide and nitride films the median was 0.8 too, but that range was 0.5 to 1.6, and it predicted the changes between one laboratory's films no better than assuming none. In–Zn and In–Ga–Zn oxides read 0.45 to 0.75, and no oxide of Hf or Zr could be checked. Other temperatures are nearly unchecked, and the cold values can be much lower still, as Si₃N₄'s was at 100 K.", "at_300_k_w_per_m_k": 0.603, "along_x_y_and_z_at_300_k_w_per_m_k": [0.523, 0.643, 0.643], "by_temperature_w_per_m_k": {"100 K": 0.311, "150 K": 0.421, "200 K": 0.503, "250 K": 0.561, "300 K": 0.603, "400 K": 0.656, "500 K": 0.686, "600 K": 0.704}}, "dielectric_response": {"method": "Perturbation theory in r²SCAN+rVV10 by our DFT code, on a shifted 2×2×2 mesh, with the ions' part from the harmonic modes at Γ. One soft mode can dominate that part in a cell.", "known_error": "These weren't themselves checked against measurements. In 356 oxide cells both constants were a median 2% above those of a method in VASP, whose static constant erred by about 25% against measured oxides. That one was 1.6 to 1.8 times too high for five of nine films with much La or Zr, and only 0.4 to 0.6 of the four highest measured constants, those of Nb₂O₅, SrTa₂O₆, LaLuO₃ and a bismuth borate.", "electronic_dielectric_constant": 4.78, "static_dielectric_constant": 25.3, "mean_born_charges_e": {"O": -2.3, "Te": 4.45, "Ti": 5.13}}, "run_times": ["r²SCAN+rVV10 relaxation, perturbation theory with a field and Allen–Feldman sums in our DFT code (99 atoms): 702 s on 16 vCPUs (AMD EPYC)."]}